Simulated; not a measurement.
{"formula": "Ca3IrGa2", "space_group": "Pnma", "property": "Bader charges", "method": {"name": "r²SCAN, with Bader's analysis of the density", "program": "our DFT code", "known_error": "In our tests on over 100 crystals, our DFT code's and VASP's mean charges of an element differed by 0.01 e in the median, and by about 0.3 e at most, in perchlorates, where our DFT code's match a calculation with all the electrons."}, "notes": ["Sites are numbered by element in the order of the structure's list, and are given only where an element's atoms differ by 0.05 e or more.", "A Bader charge is not an oxidation state: in a salt it's usually smaller, and in an alloy it also counts how the atoms share the space.", "Our own script averages the atoms' charges, and gives any maximum of the density on a bond between two like atoms of a non-metal or metalloid to those atoms.", "Electrons between the atoms, as in an electride, count as an atom's unless the density has a maximum there.", "The values leave out spin–orbit coupling."], "values": {"mean_charges_e": {"Ca": 1.34, "Ir": -1.95, "Ga": -1.03}, "charges_of_unlike_sites_e": {"Ga1": -1.41, "Ga2": -0.65}, "mean_basin_volumes_Å3": {"Ca": 16.2, "Ir": 34.1, "Ga": 36.1}}, "structure": {"cell": {"a": 11.926, "b": 4.213, "c": 12.332}, "sites": [["Ca", "4c", 0.0605, 0.25, 0.1193], ["Ca", "4c", 0.215, 0.25, 0.7898], ["Ca", "4c", 0.3872, 0.25, 0.0465], ["Ir", "4c", 0.1234, 0.25, 0.3613], ["Ga", "4c", 0.2948, 0.25, 0.4809], ["Ga", "4c", 0.4701, 0.25, 0.8086]], "relaxed_in": "r²SCAN", "starting_structure": "a calculated one from the Alexandria database"}, "ground_state": {"method": "r²SCAN", "program": "our DFT code", "energy_above_hull_meV_per_atom": 32, "magnetic_order": "none"}, "run_times": {"this_property": ["Our DFT code, r²SCAN single point with Bader charges (24 atoms, 144 k-points): 51 s on 16 vCPUs (Intel Xeon)."]}}